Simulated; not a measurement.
{"material": "amorphous Hf₀.₆Ta₀.₄O₂.₂ on GaN", "family": "amorphous insulators on GaN and silicon carbide", "design": {"channel": "GaN", "host": "Hf", "guest": "Ta", "share": 0.4, "nitrogen": 0}, "what": "one cell of amorphous Hf₀.₆Ta₀.₄O₂.₂", "formula": "Hf18Ta12O66", "method": "Quenched from the melt with the learned potential PET-MAD, which also gave the vibrations, and relaxed with its cell in r²SCAN (our DFT code). The gap with vibrations is from one snapshot, so its difference from the gap at rest is noisy. A gap is at Γ. It passes over one filled level for every 20 anions, and up to as many empty ones that are spread over fewer than ten atoms. The optical permittivity is from r²SCAN in VASP.", "check_against_measurements": {"summary": "Barriers for holes were compared with 18 photoemission values from three groups, mostly of simple oxides on GaN. A change of insulator within one group's values was 0.63 eV off, against 1.03 eV for predicting no change, but among the metal oxides alone it was hardly better than predicting no change. Barriers for electrons failed the same check (1.6 eV off, no better than no change), and oxynitrides, the interface's own dipole and the other properties are unchecked.", "properties": {"barrier for holes": {"bar": "missed, with an error in a change of 0.63 eV, where 0.5 was allowed and predicting no change gives 1.03", "least_change_taken_as_resolved": "0.65 eV"}}, "failed": {"barrier for electrons": "an error in a change of 1.63 eV, against a bar of 0.50 and 1.60 for predicting no change"}}, "known_limit": "Against 12 measured cases on GaN and SiC, ten of this method's conduction edges were within about 0.8 eV, as often high as low. MgO's was about 3 eV too low, and that of an oxide of Al and Ti 1.5 eV too high. So a change in the barrier for electrons between insulators was no better than predicting none.", "caveats": ["By our own rule, a cell is partly crystallised if its cations' strongest Bragg peak is over half a perfect crystal's. Glassy ones have 0.15 to 0.4 of it, and some lie between.", "The hybrid's gaps of these glasses can miss those of real films by about 2 eV either way. Silica's is 9.9 eV against a measured 8.9 (Afanas'ev and Stesmans, 2000), and MgO's barriers on GaN are 2.3 eV for holes and 0.1 for electrons, against a measured 1.2 and 2.8 (Supardan and colleagues, 2019)."], "quench_ps": 13.8, "partly_crystallised": false, "density_g_cm3": 8.25, "optical_permittivity_zz": 4.007, "gap_ev": {"r2scan": 4.12, "hse06": 5.207, "dielectric_dependent_pbe0": 5.973, "dielectric_dependent_pbe0_with_vibrations": 5.985}, "cations": {"Hf": {"anions_around": 6.389, "median_bond_angstrom": 2.11}, "Ta": {"anions_around": 5.75, "median_bond_angstrom": 1.956}}, "largest_force_left_ev_angstrom": 0.024, "structure_from_learned_potential": {"lattice_angstrom": [[10.916, 0.0, 0.0], [0.0, 10.916, 0.0], [0.0, 0.0, 10.916]], "sites_fractional": [["O", 0.0691, 0.3504, 0.2846], ["Ta", 0.244, 0.3233, 0.6571], ["O", 0.4473, 0.8293, 0.0494], ["O", 0.5382, 0.2248, 0.0451], ["Hf", 0.0068, 0.4505, 0.4535], ["Ta", 0.8057, 0.894, 0.2439], ["O", 0.8818, 0.997, 0.8812], ["O", 0.7779, 0.6663, 0.6268], ["O", 0.697, 0.6952, 0.1336], ["O", 0.6116, 0.6281, 0.4144], ["Hf", 0.7452, 0.0288, 0.7655], ["O", 0.7215, 0.4824, 0.8317], ["Ta", 0.3944, 0.7363, 0.6613], ["O", 0.0241, 0.6259, 0.54], ["O", 0.9168, 0.2489, 0.4459], ["Hf", 0.2718, 0.8009, 0.976], ["Hf", 0.1891, 0.7064, 0.4355], ["O", 0.7979, 0.7642, 0.932], ["Hf", 0.2112, 0.4662, 0.9396], ["O", 0.916, 0.5699, 0.8597], ["O", 0.1008, 0.5146, 0.1034], ["Hf", 0.7655, 0.5865, 0.2804], ["O", 0.367, 0.2046, 0.6991], ["O", 0.377, 0.6427, 0.4972], ["O", 0.4549, 0.5944, 0.7238], ["O", 0.8443, 0.2039, 0.7289], ["O", 0.5922, 0.6685, 0.9169], ["O", 0.5675, 0.3492, 0.7434], ["O", 0.2269, 0.8945, 0.1386], ["O", 0.375, 0.3712, 0.9092], ["Hf", 0.5227, 0.4779, 0.855], ["O", 0.035, 0.3723, 0.9244], ["O", 0.4477, 0.1314, 0.4661], ["O", 0.8035, 0.7595, 0.3597], ["O", 0.1416, 0.0825, 0.333], ["O", 0.3463, 0.0925, 0.9245], ["O", 0.2076, 0.4598, 0.7506], ["O", 0.0223, 0.0163, 0.6001], ["O", 0.3228, 0.1419, 0.1774], ["Ta", 0.6079, 0.8235, 0.0075], ["Hf", 0.4226, 0.0277, 0.7728], ["Hf", 0.0552, 0.6975, 0.1887], ["O", 0.7643, 0.9163, 0.6329], ["O", 0.4063, 0.4648, 0.294], ["O", 0.5784, 0.0995, 0.7057], ["Ta", 0.4779, 0.5112, 0.4384], ["O", 0.6621, 0.4309, 0.2644], ["Hf", 0.9658, 0.8462, 0.9281], ["Ta", 0.9282, 0.6247, 0.6856], ["O", 0.2828, 0.8685, 0.3978], ["O", 0.8383, 0.5115, 0.1003], ["O", 0.0958, 0.7353, 0.009], ["O", 0.5253, 0.8226, 0.5956], ["O", 0.6313, 0.2027, 0.2665], ["O", 0.3827, 0.39, 0.5519], ["Ta", 0.7407, 0.3096, 0.389], ["Hf", 0.6786, 0.3221, 0.1106], ["O", 0.2279, 0.6524, 0.2449], ["O", 0.377, 0.8316, 0.8126], ["O", 0.8176, 0.3003, 0.989], ["Hf", 0.8748, 0.3695, 0.8235], ["O", 0.5998, 0.3863, 0.4837], ["O", 0.1464, 0.9135, 0.8718], ["O", 0.8421, 0.2895, 0.2312], ["O", 0.0251, 0.186, 0.1216], ["O", 0.1231, 0.3093, 0.5287], ["Hf", 0.1389, 0.9115, 0.6897], ["O", 0.6092, 0.4678, 0.0249], ["O", 0.4589, 0.9812, 0.2664], ["O", 0.2564, 0.3536, 0.0926], ["O", 0.2982, 0.9827, 0.6524], ["O", 0.9921, 0.7776, 0.7474], ["O", 0.3009, 0.621, 0.9514], ["Ta", 0.7543, 0.5959, 0.9667], ["O", 0.2164, 0.7528, 0.6237], ["Hf", 0.2252, 0.4663, 0.2454], ["O", 0.9555, 0.5722, 0.2898], ["Ta", 0.0038, 0.1699, 0.2861], ["O", 0.9401, 0.4365, 0.6537], ["O", 0.8844, 0.0378, 0.293], ["O", 0.6093, 0.9433, 0.8775], ["O", 0.1799, 0.5132, 0.4195], ["Ta", 0.3699, 0.2207, 0.0359], ["Hf", 0.5266, 0.2519, 0.6007], ["Ta", 0.2809, 0.9818, 0.2709], ["Hf", 0.6915, 0.794, 0.5187], ["O", 0.9259, 0.8384, 0.1312], ["Hf", 0.9934, 0.1889, 0.617], ["O", 0.8179, 0.464, 0.4312], ["O", 0.6861, 0.9369, 0.1303], ["O", 0.1258, 0.2166, 0.737], ["O", 0.6729, 0.9382, 0.3902], ["Hf", 0.9732, 0.3699, 0.1007], ["O", 0.0607, 0.7911, 0.3434], ["Ta", 0.5649, 0.074, 0.3623], ["O", 0.6821, 0.1776, 0.4917]]}, "structure_after_r2scan": {"lattice_angstrom": [[10.94, 0.022, 0.106], [0.022, 10.822, -0.027], [0.106, -0.027, 10.949]], "sites_fractional": [["O", 0.0689, 0.3499, 0.2849], ["Ta", 0.2422, 0.3231, 0.6543], ["O", 0.4458, 0.8316, 0.0472], ["O", 0.5403, 0.2233, 0.0444], ["Hf", 0.0056, 0.4508, 0.4533], ["Ta", 0.8019, 0.8936, 0.2437], ["O", 0.8802, 0.997, 0.8794], ["O", 0.7761, 0.6665, 0.6283], ["O", 0.6959, 0.6959, 0.1363], ["O", 0.6115, 0.628, 0.4142], ["Hf", 0.7446, 0.0301, 0.7658], ["O", 0.7246, 0.4789, 0.8333], ["Ta", 0.3933, 0.7352, 0.6582], ["O", 0.0214, 0.628, 0.5396], ["O", 0.9158, 0.2475, 0.4446], ["Hf", 0.2716, 0.8042, 0.974], ["Hf", 0.1879, 0.7072, 0.4351], ["O", 0.7971, 0.7646, 0.9348], ["Hf", 0.2141, 0.4669, 0.9409], ["O", 0.9153, 0.5696, 0.8611], ["O", 0.1044, 0.5158, 0.1043], ["Hf", 0.7664, 0.5869, 0.2808], ["O", 0.365, 0.2062, 0.7009], ["O", 0.3768, 0.642, 0.4956], ["O", 0.4561, 0.5954, 0.724], ["O", 0.8443, 0.2037, 0.729], ["O", 0.5935, 0.6681, 0.9189], ["O", 0.5667, 0.3536, 0.7396], ["O", 0.2245, 0.8931, 0.1411], ["O", 0.3798, 0.3724, 0.9126], ["Hf", 0.5256, 0.4808, 0.8565], ["O", 0.0383, 0.3742, 0.9265], ["O", 0.445, 0.1329, 0.4668], ["O", 0.8045, 0.7592, 0.3603], ["O", 0.1407, 0.0826, 0.334], ["O", 0.3468, 0.0902, 0.9258], ["O", 0.2098, 0.4589, 0.752], ["O", 0.0215, 0.0143, 0.5985], ["O", 0.3261, 0.1417, 0.1794], ["Ta", 0.6074, 0.8255, 0.0084], ["Hf", 0.4194, 0.0276, 0.7697], ["Hf", 0.0579, 0.6994, 0.1888], ["O", 0.7641, 0.9178, 0.6319], ["O", 0.4072, 0.4628, 0.2917], ["O", 0.577, 0.0992, 0.7054], ["Ta", 0.4784, 0.5094, 0.4349], ["O", 0.6627, 0.4311, 0.2647], ["Hf", 0.9649, 0.8477, 0.9302], ["Ta", 0.9253, 0.6249, 0.6858], ["O", 0.2836, 0.8691, 0.3987], ["O", 0.8396, 0.5119, 0.1011], ["O", 0.0976, 0.7361, 0.008], ["O", 0.5246, 0.8238, 0.5949], ["O", 0.6305, 0.2026, 0.2671], ["O", 0.3813, 0.3897, 0.5484], ["Ta", 0.741, 0.3083, 0.3884], ["Hf", 0.6793, 0.3204, 0.1114], ["O", 0.2293, 0.6521, 0.246], ["O", 0.375, 0.833, 0.8099], ["O", 0.8205, 0.2992, 0.9903], ["Hf", 0.8798, 0.3673, 0.8265], ["O", 0.5995, 0.386, 0.4827], ["O", 0.1437, 0.9164, 0.8722], ["O", 0.8425, 0.2879, 0.2309], ["O", 0.0284, 0.1854, 0.1208], ["O", 0.1226, 0.3087, 0.5268], ["Hf", 0.1367, 0.9121, 0.6911], ["O", 0.6118, 0.4669, 0.0262], ["O", 0.459, 0.9787, 0.2667], ["O", 0.2562, 0.3519, 0.0928], ["O", 0.2953, 0.9841, 0.6517], ["O", 0.991, 0.7771, 0.7495], ["O", 0.3034, 0.6226, 0.9497], ["Ta", 0.7557, 0.5946, 0.9687], ["O", 0.2153, 0.753, 0.6234], ["Hf", 0.2269, 0.4655, 0.2461], ["O", 0.9565, 0.5724, 0.288], ["Ta", 0.0031, 0.1685, 0.2848], ["O", 0.9405, 0.4367, 0.6537], ["O", 0.8829, 0.037, 0.2904], ["O", 0.6115, 0.9427, 0.8782], ["O", 0.1788, 0.5127, 0.4193], ["Ta", 0.3724, 0.2193, 0.0361], ["Hf", 0.5262, 0.2523, 0.601], ["Ta", 0.2808, 0.9812, 0.2716], ["Hf", 0.6922, 0.7947, 0.5196], ["O", 0.9248, 0.8365, 0.1316], ["Hf", 0.9928, 0.1878, 0.6141], ["O", 0.8175, 0.4637, 0.4307], ["O", 0.6846, 0.9386, 0.1309], ["O", 0.121, 0.2172, 0.7347], ["O", 0.6703, 0.9368, 0.3902], ["Hf", 0.976, 0.3709, 0.1027], ["O", 0.0614, 0.7922, 0.3447], ["Ta", 0.5622, 0.0733, 0.3619], ["O", 0.6815, 0.1751, 0.4904]]}, "run_times": ["r²SCAN and HSE06 on the channel's crystal in our DFT code (4 atoms): 11 s on 16 vCPUs (Intel Xeon).", "melt, quench and vibrations of the glass with PET-MAD, 6 runs (96 atoms): 2,324 to 2,488 s each on 4 vCPUs (AMD EPYC).", "r²SCAN relaxation of the glass in our DFT code, 6 runs (96 atoms): 133 to 468 s each on 16 vCPUs (AMD EPYC, Intel Xeon).", "levels of the glass in our DFT code, once with HSE06 and twice with dielectric-dependent PBE0, 6 runs (96 atoms): 323 to 641 s each on 16 vCPUs (AMD EPYC, Intel Xeon).", "melt and quench of the insulator on the channel with PET-MAD, 10 runs (273 atoms): 571 to 1,569 s each on 16 vCPUs (AMD EPYC, Intel Xeon).", "r²SCAN relaxation of the stack in our DFT code, 10 runs (363 atoms): 396 to 597 s each on 16 vCPUs (AMD EPYC, Intel Xeon)."]}